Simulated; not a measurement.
{"formula": "TiVN2", "space_group": "P4/mmm", "property": "surface energy and work function", "of": {"face": "(1 0 0)", "terminations": ["TiN, with VN at 1.49 Å beneath it as cut", "VN, with TiN at 1.49 Å beneath it as cut"]}, "method": {"name": "r²SCAN on a slab", "program": "dft", "known_error": "In our r²SCAN tests on four faces of Fe and Ni, work functions were 0.25 to 1.0 eV too low, and Fe's mean surface energy matched measurement; other magnets' are untested."}, "notes": ["The slab was started in the crystal's magnetic order, and no other was tried at the face.", "The surface stress is rough: in our test on one face of a metal, it went from 0.8 to 1.9 N/m with the mesh and the thickness.", "The moments are sizes, for each element's outermost atoms, however deep those lie. Each is within a sphere whose radius is about 0.4 of its atom's shortest bond, so a change in that bond at the face changes the value by that alone.", "The slab's two sides differ, so its energy and stress are their means, and any pair of numbers is in the order of the terminations.", "The slab is bare and stoichiometric. A learned potential (PET-OMat) chose its cut and starting positions, from which r²SCAN relaxed it, with its middle held. A reconstruction may have been missed, and no other thickness was tried.", "The remaining notes are on the crystal's structure and ground state.", "r²SCAN can give a metal moments that are too large, or that the real one lacks, and can choose the wrong order."], "caution": "The crystal's structure or ground state is in some doubt; see the notes after the results.", "structure": {"cell": {"a": 2.975, "c": 4.195}, "sites": [["Ti", "1a", 0, 0, 0], ["V", "1d", 0.5, 0.5, 0.5], ["N", "1b", 0, 0, 0.5], ["N", "1c", 0.5, 0.5, 0]], "relaxed_in": "r²SCAN", "starting_structure": "an ordered model of a disordered alloy, made by putting other elements into a structure from the Materials Project or the Crystallography Open Database and relaxing it with the learned potential PET-OMat", "slab": {"atoms": 32, "thickness_A": 11.9, "surface_cell": {"a": 5.14, "b": 5.14, "gamma": 109.5}}}, "values": {"mean_surface_energy_J_per_m2": 2.94, "work_function_eV": [3.26, 3.67], "mean_tensile_surface_stress_averaged_over_directions_N_per_m": 2.2, "outer_atoms_move_out_from_slab_middle_A": [{"Ti": -0.17, "N": -0.02}, {"V": -0.24, "N": -0.05}], "moment_within_spheres_of_topmost_atoms_μB": [{"V": 1.13}, {"V": 0.97}], "their_moment_within_spheres_in_the_crystal_μB": [{"V": 1.44}, {"V": 1.44}]}, "ground_state": {"method": "r²SCAN", "program": "dft", "energy_above_hull_meV_per_atom": 25, "magnetic_order": "antiferromagnetic"}, "notes_on_the_results": {"notes": ["The cut breaks 32.2 Ti–V (2.97 Å), 16.1 Ti–N (2.10 Å), 16.1 V–N (2.10 Å), 8.0 Ti–Ti (2.98 Å) and 8.0 V–V (2.98 Å) bonds per nm², for the two new faces together.", "Another cut of this face gives 2.71 J/m².", "The remaining notes are on the crystal's structure and ground state.", "In its magnetic order, a distortion strains the crystal by up to 0.3%, which is averaged out in the structure that is given."]}, "run_times": {"this_property": ["The learned potential PET-OMat, first guess at the structure, which DFT may not use (8 atoms): 9 s on 4 vCPUs (AMD EPYC).", "The learned potential PET-OMat, screening and relaxations of candidate slabs, 3 runs (at most 96 atoms): from 24 s (1 face) to 90 s (12 faces) on 16 vCPUs, summing to 2.4 min.", "r²SCAN relaxation in a fixed cell, 4 runs (spin-polarised, cell with vacuum): from 28 s (24 atoms, 91 k-points, 5 steps) to 1.8 min (32 atoms, 64 k-points, 6 steps) on 16 vCPUs (AMD EPYC), summing to 3.9 min.", "r²SCAN single point, 7 runs (spin-polarised): from 14 s (8 atoms, 2,662 k-points) to 74 s (32 atoms, 121 k-points, cell with vacuum) on 16 vCPUs (AMD EPYC), summing to 5.1 min.", "Together these used 3.0 vCPU-hours.", "These runs were for 4 cuts of its faces together."]}}